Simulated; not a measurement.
{"material": "amorphous SiO₂/largely crystalline HfO₂ with an oxide layer of 75% Dy and 25% Al", "family": "dipole layers between amorphous silica and largely crystalline hafnia", "design": {"dopant": "Dy", "codopant": "Al", "share": 25}, "added_cations_1e14_per_cm2": {"Al": 1.81, "Dy": 5.44}, "method": "Learned potentials made this structure. NEP89 quenched the two films, and PET-MAD relaxed them, and then, with every mass set to 25 u, melted the middle of the stack at 5000 K, held it at 3200 K for 4.5 ps, cooled it to 1400 K in 9 ps and then to 100 K, and relaxed it. r²SCAN in our DFT code at 500 eV (PAW, Γ point, dipole correction) then relaxed it for up to 12 steps, towards 0.12 eV/Å. Atoms tagged 0 stayed where the potentials put them, and those tagged 2 moved as one body. The undoped stacks' and crystalline oxides' values were calculated beforehand in our DFT code, with the same PAW files. A threshold shift is the vacuum step of a blank, which is the same stack with a layer of HfO₂, less this stack's. The learned potential is poor for open 4f shells, so it melted Y in place of Dy, and only the DFT relaxation tells the two apart. There Dy is trivalent, with its 4f electrons held in the core, so their levels are left out of the gap.", "check_against_measurements": "This method missed its check: for six elements, differences between mean shifts were 0.32 V off, where 0.25 was allowed and predicting no change gives 0.44. That supports a large change's direction, and not its size. The other quantities are unchecked. Measured with Al alone, in other stacks: +40 mV for each 10¹⁴/cm² (Suarez-Segovia et al., IEEE Electron Device Letters), and +0.12 V for 0.56 nm of its oxide (Zheng et al., IEEE Transactions on Electron Devices, 2022). Measured with Dy alone, in other stacks: about −0.25 V from a 1 nm cap, of which an unknown share reached the interface (Van Elshocht et al., Journal of Vacuum Science and Technology B 27, 209, 2009).", "limits": "There is no silicon channel, gate metal or fixed charge, and the layer was put at the interface by hand. The potentials have no explicit long-range electrostatics. PET-MAD's energies favour large dipoles more than r²SCAN's do, so it probably exaggerates differences between layers. The slab's free faces can set its gap. The melt's height is fixed by an assumed volume for each oxide, which the added thickness mostly repeats.", "note": "This is one small glass. Its step scatters from glass to glass by 0.6 to 1.2 V, depending on the layer, so only the mean of many is a prediction. A state's shares are as our DFT code divides it among the atoms, and another division would give other shares.", "caution": "Some of these results are doubtful; see the notes after them.", "zero_of_the_shifts": "The blank only adds HfO₂ to HfO₂, which should shift nothing, yet its vacuum step lies 0.26 ± 0.05 V from that of the stack with no layer, for an unknown cause. So the zero of these shifts is unsure by about that much, and those from the blank were mostly more negative than the measured ones.", "threshold_shift_of_all_cells_V": {"mean": -0.287, "standard_error": 0.082, "cells": 128, "mean_from_the_stack_with_no_layer": -0.023}, "r2SCAN": {"vacuum_step_hafnia_less_silica_eV": -1.683, "slab_gap_eV": 4.306, "highest_filled_state_shares": {"O": 0.95, "Si": 0.03, "Hf": 0.0, "Dy": 0.01, "Al": 0.0}, "lowest_empty_state_shares": {"O": 0.57, "Si": 0.2, "Hf": 0.05, "Dy": 0.18, "Al": 0.0}, "threshold_shift_V": -0.316, "largest_force_left_eV_per_angstrom": 0.055, "dopants": {"Al": {"effective_coordination_number": 4.32, "oxygen_bond_angstrom": 1.831, "share_of_its_oxygens_on_Si": 0.11, "share_of_its_oxygens_on_Hf": 0.89}, "Dy": {"effective_coordination_number": 4.86, "oxygen_bond_angstrom": 2.239, "share_of_its_oxygens_on_Si": 0.61, "share_of_its_oxygens_on_Hf": 0.39}}, "Si_O_Si_bridges": 39, "oxygens_on_one_Si": 17, "O_O_bonds": 0}, "HSE06_on_that_structure": {"vacuum_step_hafnia_less_silica_eV": -1.797, "slab_gap_eV": 5.381}, "structure_from_the_learned_potentials": {"cell_angstrom": [10.5, 10.5, 29.0], "elements": "O O O O Si O O Si O O O Si O O Si O O Si O O O O O O O O O O Si O Si O Si O O Si O Si O O O O Si O Si O O Si O O Si Si Si O O Si O O O O O Si Si O Si Si O Si Si Si O O O O O O O O O O O Hf Hf O Hf Hf O O O O O O O O O O O O O Hf O Hf O Hf O O O Hf O O O O Hf O O O O O Hf O Hf O Hf Hf Hf Hf Hf Hf Hf Hf O O O Hf Hf O O Hf O O O Hf O Hf O O O O Dy Dy Dy O O O Dy O O O O Al O Al Dy Dy", "tags": "10111101010011110011001101001001100010001001010101010111000000010100100111211111222121211122212122222212121112221111221211211111212212222222111211111111111111111111", "positions_angstrom": [[1.073, 1.821, 9.961], [8.316, 8.392, 5.432], [5.251, 3.914, 11.616], [3.364, 10.037, 13.542], [3.683, 1.024, 13.297], [8.174, 8.466, 9.906], [6.318, 6.711, 5.253], [5.668, 2.376, 11.37], [1.421, 1.264, 5.507], [8.414, 3.94, 13.278], [6.534, 1.057, 5.932], [5.37, 5.598, 5.945], [9.743, 1.991, 11.813], [4.094, 5.236, 9.722], [10.474, 7.546, 13.933], [1.131, 8.212, 14.966], [9.181, 1.003, 5.573], [1.27, 0.757, 8.804], [9.856, 8.751, 13.102], [1.08, 3.88, 11.51], [0.269, 9.429, 5.708], [5.67, 9.144, 5.74], [7.68, 7.62, 12.198], [3.228, 7.587, 8.85], [2.613, 5.385, 7.548], [6.248, 6.261, 10.612], [7.86, 4.992, 8.109], [8.038, 2.604, 7.29], [4.921, 5.438, 11.109], [3.978, 0.631, 5.708], [2.709, 4.539, 6.164], [8.899, 6.042, 10.165], [4.556, 5.192, 16.286], [3.137, 3.019, 6.461], [5.168, 0.045, 8.005], [8.206, 8.943, 8.332], [1.424, 9.72, 9.364], [0.126, 0.5, 6.091], [1.202, 4.577, 5.572], [2.591, 0.856, 7.877], [2.856, 2.263, 13.817], [9.595, 8.329, 7.753], [6.825, 8.054, 6.014], [3.964, 6.004, 12.321], [2.78, 1.459, 6.376], [5.081, 1.794, 9.99], [8.992, 4.563, 5.77], [7.709, 7.005, 10.73], [10.44, 6.802, 5.779], [7.243, 2.196, 11.608], [10.389, 5.257, 6.252], [2.707, 8.798, 9.847], [3.793, 6.082, 8.389], [2.302, 8.189, 11.264], [9.575, 3.584, 9.744], [8.434, 2.463, 12.694], [3.939, 5.173, 5.276], [8.042, 10.459, 7.766], [7.034, 8.044, 7.643], [0.086, 0.824, 7.703], [4.993, 6.322, 7.345], [9.786, 8.22, 6.138], [7.77, 4.099, 6.76], [6.482, 10.208, 10.535], [9.235, 4.966, 8.979], [5.234, 0.165, 9.64], [6.305, 4.276, 6.101], [5.329, 0.082, 6.382], [0.122, 2.874, 10.752], [7.97, 1.132, 6.655], [10.423, 5.112, 7.887], [3.912, 9.865, 10.14], [0.407, 1.439, 15.322], [9.871, 3.707, 19.915], [5.74, 7.098, 23.693], [1.895, 0.107, 19.189], [2.231, 5.374, 18.129], [4.666, 3.685, 20.081], [4.601, 0.056, 20.109], [7.26, 1.758, 18.054], [8.503, 1.847, 21.93], [1.783, 8.844, 23.319], [4.369, 0.095, 22.22], [1.702, 2.605, 17.806], [9.616, 3.597, 22.22], [3.356, 7.185, 18.359], [5.781, 5.342, 21.737], [8.342, 1.304, 13.845], [10.169, 5.746, 17.895], [4.657, 7.069, 19.998], [8.182, 7.093, 23.745], [2.93, 0.094, 23.743], [3.254, 5.345, 21.931], [1.973, 7.148, 19.925], [0.489, 7.097, 23.691], [9.792, 1.753, 18.25], [5.74, 3.594, 23.694], [0.532, 8.843, 21.734], [2.93, 3.594, 23.747], [1.782, 5.344, 23.319], [8.181, 0.094, 23.743], [7.035, 8.844, 23.32], [2.683, 0.46, 16.561], [1.783, 1.842, 23.319], [9.581, 6.607, 14.962], [0.531, 5.345, 21.733], [9.936, 0.035, 20.081], [0.751, 1.889, 19.584], [7.182, 7.04, 19.942], [3.253, 1.846, 21.93], [8.505, 8.844, 21.93], [8.502, 5.346, 21.929], [8.599, 7.125, 18.505], [7.612, 5.354, 17.982], [1.406, 4.226, 15.12], [1.933, 3.608, 20.023], [8.181, 3.596, 23.747], [5.781, 1.836, 21.737], [0.802, 8.834, 19.589], [0.53, 1.836, 21.735], [3.351, 3.623, 18.524], [7.122, 3.551, 19.784], [7.033, 1.843, 23.321], [5.911, 8.874, 19.612], [2.057, 2.378, 15.848], [0.79, 5.372, 19.633], [8.528, 0.032, 18.373], [8.506, 3.388, 18.27], [4.368, 3.596, 22.223], [5.912, 1.751, 19.627], [2.93, 7.094, 23.744], [5.781, 8.842, 21.737], [3.777, 3.736, 16.372], [9.619, 0.096, 22.218], [7.033, 5.344, 23.321], [3.253, 8.845, 21.93], [0.49, 3.596, 23.689], [4.368, 7.096, 22.22], [5.741, 0.096, 23.693], [0.489, 0.095, 23.691], [8.961, 0.084, 16.365], [6.133, 5.325, 19.63], [1.791, 8.256, 17.68], [9.619, 7.095, 22.218], [5.874, 5.209, 15.408], [4.819, 5.378, 17.972], [7.348, 8.74, 18.092], [8.679, 3.202, 16.157], [8.146, 9.676, 11.985], [0.727, 9.856, 16.342], [1.124, 6.107, 16.22], [5.014, 1.449, 12.579], [3.498, 6.444, 16.066], [9.895, 7.099, 20.087], [2.176, 4.552, 13.081], [1.106, 6.493, 13.271], [9.897, 8.852, 18.105], [7.099, 0.051, 19.881], [4.368, 9.01, 18.164], [3.476, 0.142, 18.227], [4.31, 1.766, 18.329], [9.127, 1.574, 15.452], [8.009, 4.98, 15.069], [2.891, 7.897, 13.159]]}, "structure_after_r2SCAN": {"cell_angstrom": [10.5, 10.5, 29.0], "elements": "O O O O Si O O Si O O O Si O O Si O O Si O O O O O O O O O O Si O Si O Si O O Si O Si O O O O Si O Si O O Si O O Si Si Si O O Si O O O O O Si Si O Si Si O Si Si Si O O O O O O O O O O O Hf Hf O Hf Hf O O O O O O O O O O O O O Hf O Hf O Hf O O O Hf O O O O Hf O O O O O Hf O Hf O Hf Hf Hf Hf Hf Hf Hf Hf O O O Hf Hf O O Hf O O O Hf O Hf O O O O Dy Dy Dy O O O Dy O O O O Al O Al Dy Dy", "tags": "10111101010011110011001101001001100010001001010101010111000000010100100111211111222121211122212122222212121112221111221211211111212212222222111211111111111111111111", "positions_angstrom": [[1.141, 1.87, 9.91], [8.316, 8.392, 5.432], [5.464, 3.971, 11.498], [3.795, 10.101, 13.434], [4.009, 1.098, 13.139], [8.206, 8.506, 9.913], [6.318, 6.711, 5.253], [5.87, 2.439, 11.217], [1.421, 1.264, 5.507], [8.376, 4.17, 12.872], [6.534, 1.057, 5.932], [5.37, 5.598, 5.945], [10.003, 2.26, 11.836], [4.164, 5.217, 9.688], [10.647, 7.771, 13.525], [1.268, 8.515, 14.533], [9.181, 1.003, 5.573], [1.27, 0.757, 8.804], [9.98, 8.894, 12.629], [1.237, 4.167, 11.096], [0.269, 9.429, 5.708], [5.67, 9.144, 5.74], [7.696, 7.632, 12.202], [3.239, 7.583, 8.886], [2.613, 5.385, 7.548], [6.338, 6.34, 10.476], [7.86, 4.992, 8.109], [8.038, 2.604, 7.29], [5.07, 5.478, 11.009], [3.978, 0.631, 5.708], [2.709, 4.539, 6.164], [8.969, 6.07, 10.157], [4.645, 5.509, 15.746], [3.137, 3.019, 6.461], [5.168, 0.045, 8.005], [8.206, 8.943, 8.332], [1.425, 9.729, 9.387], [0.126, 0.5, 6.091], [1.202, 4.577, 5.572], [2.591, 0.856, 7.877], [3.053, 2.319, 13.442], [9.595, 8.329, 7.753], [6.825, 8.054, 6.014], [4.155, 6.07, 12.223], [2.78, 1.459, 6.376], [5.1, 1.822, 9.948], [8.992, 4.563, 5.77], [7.787, 7.045, 10.713], [10.44, 6.802, 5.779], [7.47, 2.264, 11.22], [10.389, 5.257, 6.252], [2.716, 8.811, 9.878], [3.793, 6.082, 8.389], [2.406, 8.236, 11.323], [9.558, 3.56, 9.682], [8.53, 2.655, 12.41], [3.939, 5.173, 5.276], [8.042, 10.459, 7.766], [7.034, 8.044, 7.643], [0.086, 0.824, 7.703], [4.993, 6.322, 7.345], [9.786, 8.22, 6.138], [7.77, 4.099, 6.76], [6.467, 10.212, 10.498], [9.235, 4.966, 8.979], [5.217, 0.19, 9.619], [6.305, 4.276, 6.101], [5.329, 0.082, 6.382], [0.259, 3.02, 10.619], [7.97, 1.132, 6.655], [10.423, 5.112, 7.887], [3.894, 9.924, 10.126], [0.502, 1.692, 14.918], [10.009, 4.026, 19.432], [5.876, 7.432, 23.183], [2.019, 0.422, 18.73], [2.349, 5.701, 17.621], [4.798, 4.043, 19.551], [4.706, 0.387, 19.576], [7.399, 2.092, 17.574], [8.638, 2.18, 21.421], [1.918, 9.177, 22.81], [4.505, 0.428, 21.71], [1.845, 2.895, 17.342], [9.752, 3.93, 21.71], [3.458, 7.5, 17.91], [5.917, 5.675, 21.227], [8.339, 1.535, 13.578], [10.26, 5.98, 17.425], [4.793, 7.385, 19.503], [8.318, 7.426, 23.236], [3.066, 0.428, 23.234], [3.389, 5.679, 21.422], [2.115, 7.458, 19.466], [0.625, 7.43, 23.182], [9.92, 2.085, 17.751], [5.876, 3.928, 23.185], [0.668, 9.176, 21.225], [3.066, 3.928, 23.238], [1.918, 5.678, 22.81], [8.317, 0.427, 23.234], [7.17, 9.177, 22.811], [2.811, 0.71, 16.136], [1.918, 2.176, 22.81], [9.703, 6.915, 14.592], [0.666, 5.679, 21.223], [10.062, 0.359, 19.579], [0.882, 2.207, 19.084], [7.318, 7.368, 19.44], [3.389, 2.179, 21.421], [8.64, 9.177, 21.421], [8.638, 5.679, 21.42], [8.722, 7.442, 18.0], [7.698, 5.688, 17.473], [1.489, 4.38, 14.695], [2.074, 3.937, 19.528], [8.317, 3.93, 23.237], [5.916, 2.17, 21.228], [0.927, 9.142, 19.1], [0.666, 2.169, 21.226], [3.476, 3.946, 18.014], [7.253, 3.899, 19.289], [7.169, 2.176, 22.812], [6.041, 9.194, 19.103], [2.175, 2.578, 15.394], [0.918, 5.677, 19.138], [8.649, 0.357, 17.919], [8.649, 3.744, 17.789], [4.503, 3.929, 21.714], [6.048, 2.1, 19.114], [3.066, 7.428, 23.235], [5.917, 9.176, 21.227], [3.9, 4.046, 15.87], [9.755, 0.429, 21.708], [7.169, 5.678, 22.812], [3.389, 9.178, 21.42], [0.626, 3.93, 23.179], [4.504, 7.43, 21.711], [5.876, 0.429, 23.183], [0.625, 0.428, 23.182], [9.071, 0.355, 15.939], [6.251, 5.665, 19.102], [1.91, 8.577, 17.236], [9.755, 7.429, 21.708], [5.981, 5.56, 14.909], [4.902, 5.776, 17.419], [7.468, 9.066, 17.605], [8.803, 3.543, 15.702], [8.093, 9.745, 11.924], [0.828, 10.125, 15.911], [1.209, 6.277, 15.704], [5.392, 1.564, 12.545], [3.551, 6.703, 15.386], [10.029, 7.418, 19.573], [2.341, 4.728, 12.712], [1.276, 6.609, 13.11], [10.014, 9.159, 17.627], [7.202, 0.382, 19.399], [4.493, 9.307, 17.677], [3.618, 0.451, 17.802], [4.444, 2.096, 17.821], [9.23, 1.878, 15.093], [8.092, 5.326, 14.594], [3.198, 7.981, 13.198]]}, "notes_on_the_results": {"known_limit": "Where our DFT code holds a lanthanide's 4f shell in the core, it uses pslibrary's PAW files with an added f projector. That projector was set by agreement with VASP, so a repeat in VASP isn't wholly independent. "}, "run_times": ["melt and quench of 2 cells with the learned potential PET-MAD, 64 runs (164 atoms): 2,226 to 5,604 s each on 4 vCPUs (AMD EPYC, Intel Xeon).", "r²SCAN relaxation in our DFT code, 128 runs (164 atoms): 126 to 999 s each on 16 vCPUs (AMD EPYC, Intel Xeon).", "HSE06 single point in our DFT code, 4 runs (164 atoms): 630 to 1,630 s each on 16 vCPUs (AMD EPYC, Intel Xeon)."]}